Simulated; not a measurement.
{"formula": "NaBa4Sb3O12", "space_group": "Im-3m", "property": "point defect", "of": {"defect": "Na on Ba's site"}, "method": {"name": "DD-RSH-CAM supercell at one k-point, with the atoms held where r²SCAN left them after a search in PBEsol, and corrected for its size", "program": "VASP 6.6.1, with our DFT code for the band gap and the permittivities, and pydefect 0.10.1 for the correction"}, "notes": ["Charges from +1 to −1 were calculated, in a supercell of 80 atoms whose images lie 11.7 Å apart. There, at one mean-value k-point, away from Γ, VASP relaxed eleven defect structures with PBEsol, and then, with r²SCAN, the best at each charge that the defect held. A relaxation stops, often at its first step in the second functional, once it is predicted to gain under 4 meV more in the first or 8 meV in the second, and that gain is counted. One that runs out of steps may have up to 50 meV left. The size correction (after Kumagai and Oba) uses a static permittivity of 23.", "VASP then ran DD-RSH-CAM on three of the defect's structures and on the perfect cell, with the atoms held. Those are the states that were stable in r²SCAN or might become so, and the hybrid hasn't tested any other charge. The valence-band top is the perfect cell's highest level, moved by r²SCAN's step from its k-point to the true top, and the gap of 5.1 eV is DD-RSH-CAM's by our DFT code. These values leave out spin–orbit coupling, which hardly changes the ground state's gap. DD-RSH-CAM's share of exact exchange falls from 100% at short range to 25% at long range, which is the inverse of the crystal's electronic permittivity, and is half way between at 0.3 Å.", "This Na has no valence electron left to give once the defect's charge is −1, so at +1 the further holes are on the host's atoms. Only the nearest neighbours are listed, so longer bonds may be left out.", "The remaining notes are on the crystal's structure and ground state.", "The gap in r²SCAN is typically 20 to 30% too narrow, by our tests."], "caution": "Some of these results are doubtful; see the notes after them.", "structure": {"cell": {"a": 8.3}, "sites": [["Na", "2a", 0, 0, 0], ["Ba", "8c", 0.25, 0.25, 0.25], ["Sb", "6b", 0, 0.5, 0.5], ["O", "12d", 0.25, 0, 0.5], ["O", "12e", 0.2724, 0, 0]], "relaxed_in": "r²SCAN", "starting_structure": "a measured one from the Crystallography Open Database"}, "values": {"host_band_gap_eV": 5.06, "stable_charges": [1, 0, -1], "further_charges_may_be_stable": true, "transition_levels": [{"charges": "+1/0", "above_valence_band_eV": 1.33, "below_conduction_band_eV": 3.73}, {"charges": "0/-1", "above_valence_band_eV": 1.75, "below_conduction_band_eV": 3.31}]}, "ground_state": {"method": "r²SCAN", "program": "our DFT code", "energy_above_hull_meV_per_atom": 0, "magnetic_order": "none"}, "notes_on_the_results": {"notes": ["As the Fermi level rises through the gap, the defect's charge goes from +1 to 0, then −1. (+1/0) lies 1.33 eV above the valence-band top and 3.73 eV below the conduction-band bottom. (0/−1) lies 1.75 eV above the valence-band top and 3.31 eV below the conduction-band bottom.", "Counting from the valence-band top, the study from r²SCAN's energies, in HSE06's gap of 3.6 eV, has (0/−1) at 0.80 eV. That puts (0/−1) 2.79 eV below HSE06's conduction-band bottom. That study's energy at a charge of 0 isn't plain r²SCAN's, whose self-interaction tends to spread a carrier. The trapped hole's energy is taken from its orbital, as calculated in the same structure without that carrier.", "At a charge of −1, it has 9 O at 2.52 to 3.06 Å and 1 Na at 3.06 Å, where Ba had 12 O at 2.94 Å (of which 3 O are now 3.49 Å away), and lies 0.5 Å off the site. At a charge of 0, with one unpaired electron and 84% of the atoms' spin on one O, it has 9 O at 2.48 to 3.05 Å and 1 Na at 3.00 Å, where Ba had 12 O at 2.94 Å (of which 3 O are now 3.48 to 3.54 Å away), and lies 0.6 Å off the site. At a charge of +1, it has 9 O at 2.37 to 3.13 Å, where Ba had 12 O at 2.94 Å (of which 3 O are now 3.28 to 3.38 Å away), and lies 0.4 Å off the site, and one O atom has moved 1.6 Å off its site, and two O have formed a bond of 1.53 Å.", "At a charge of 0, DD-RSH-CAM leaves a force of 1.7 eV/Å, net of any in the perfect cell, on an atom, so that state might gain up to some tenths of an eV by relaxing. With self-interaction taken out, the study in r²SCAN traps a hole 0.80 eV from the valence-band top, at a charge of 0. Methods can differ by half an eV or more on such a carrier, even on one structure.", "No starting structure put a second hole into the first one's distortion, so a state with two may lie lower than any here, which would deepen its level or add one.", "In the study in r²SCAN, the last hole at a charge of +1 is bound hardly more deeply, if at all, than one that traps itself in the perfect crystal, which gains 0.47 eV with its self-interaction avoided. So it may belong or pass to the host, and that charge may not be stable. In our tests on nine oxides of Zn, Cd or main-group metals, DD-RSH-CAM's gap was always wider than the measured one, by 0.7 eV on average. So this gap may be too wide, and levels may lie nearer one edge or both than is given."], "on_the_method": {"known_error": "This sort of defect wasn't checked systematically, but donors' levels deeper than 0.1 eV were 0.4 eV from measured ones on average, and anion vacancies' 0.2 eV."}}, "run_times": {"this_property": ["Our DFT code, r²SCAN DFPT permittivity and Born charges with their ground state (20 atoms, 4×4×4 k-mesh, further k-points of its own for the field's response): 15 s on 16 vCPUs (AMD EPYC).", "Our DFT code, RPA@r²SCAN dielectric matrix at one q-point with its ground state (20 atoms, 2 k-points, 1,193 empty bands, 150 eV screening cutoff): 39 s on 16 vCPUs (Intel Xeon).", "Our DFT code, DD-RSH-CAM single point (20 atoms, 32 k-points): 66 s on 16 vCPUs (Intel Xeon).", "Our DFT code, r²SCAN single point (20 atoms, 32 k-points): 13 s on 4 vCPUs (Intel Xeon).", "Our DFT code, HSE06 single point (20 atoms, 32 k-points): 36 s on 16 vCPUs (Intel Xeon).", "Our DFT code, r²SCAN single point with band energies (20 atoms, 4×4×4 k-mesh, bands at 4 k-points): 13 s on 4 vCPUs (Intel Xeon).", "Our DFT code, r²SCAN DFPT Γ-point phonons, permittivity and Born charges with their ground state (20 atoms, 4×4×4 k-mesh, further k-points of its own for the field's response): 60 s on 16 vCPUs (Intel Xeon).", "pydefect, finite-size charge corrections, 24 runs: 2 to 3 s each on 4 vCPUs, summing to 51 s.", "Its runs, timed or not, include those on the perfect crystal, and the semilocal search for the defect's structures."]}}